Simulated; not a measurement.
{"formula": "Y3MgFe", "space_group": "C2/m", "property": "plasma frequency and Fermi velocity", "method": {"name": "r²SCAN", "program": "The DFT code and BoltzTraP2 26.3.1", "known_error": "In our tests on 28 metals, its plasma frequencies missed the measured ones by 13% in the median and were mostly too high, most of all in the magnets Fe and FeSn, at 1.7 and 2.6 times the measured."}, "notes": ["BoltzTraP2 interpolated the bands from 810 irreducible k-points. The sums over the Fermi surface are at 300 K, without spin–orbit coupling. The plasma frequency is Drude's, unscreened. All electrons are taken to have one mean free path λ, which isn't calculated. Correlations that make electrons heavier are left out.", "These are the figures of the magnetic order that is given, and can change much with that order.", "The remaining notes are on the crystal's structure and ground state.", "r²SCAN puts the magnetic metals Cr, Fe and Co too low in energy beside many of their compounds, so one that has been made can seem unstable, most of all where that element is among its competing phases.", "r²SCAN can give a metal moments that are too large, or that the real one lacks, and can choose the wrong order."], "structure": {"cell": {"a": 16.6, "b": 3.622, "c": 9.081, "beta": 92.39}, "sites": [["Y", "4i", 0.0606, 0, 0.2372], ["Y", "4i", 0.2496, 0, 0.798], ["Y", "4i", 0.3981, 0, 0.4362], ["Mg", "4i", 0.4081, 0, 0.0662], ["Fe", "4i", 0.216, 0, 0.4402]], "relaxed_in": "r²SCAN", "starting_structure": "a calculated one from the Alexandria database"}, "values": {"plasma_frequency_eV": 1.7, "rms_fermi_velocity_1e5_m_per_s": 1.91, "resistivity_times_mean_free_path_1e-16_ohm_m2": 36.5, "lowest_plasma_frequency_eV": 1.53, "highest_plasma_frequency_eV": 1.85, "resistivity_times_mean_free_path_along_best_axis_1e-16_ohm_m2": 31.2, "resistivity_times_mean_free_path_along_worst_axis_1e-16_ohm_m2": 44.3}, "ground_state": {"method": "r²SCAN", "program": "dft", "energy_above_hull_meV_per_atom": 81, "magnetic_order": "antiferromagnetic"}, "notes_on_the_results": {"notes": ["The plasma frequency is 1.85 eV along b, 1.71 at 6° from a and 1.53 at 6° from the normal to the ab plane, with a root mean square of 1.70. On their own k-mesh, these sums have 0.83 states per eV and atom at the Fermi level.", "The resistivity times λ is 31.2 × 10⁻¹⁶ Ω m² along b, 36.1 at 6° from a and 44.3 at 6° from the normal to the ab plane, with a harmonic mean of 36.5."]}, "run_times": {"this_property": ["r²SCAN single point with band energies, 8 runs (20 atoms, 160 k-points, spin-polarised): from 97 s (bands at 48 k-points) to 5.2 min (bands at 320 k-points) on 16 vCPUs (AMD EPYC), summing to 29 min.", "BoltzTraP2, band interpolation and Boltzmann transport, 4 runs (20 atoms, 32 bands): from 3 s (114 irreducible k-points) to 7 s (810 irreducible k-points) on 4 vCPUs (Intel Xeon), summing to 18 s.", "Together these used 7.8 vCPU-hours."]}}